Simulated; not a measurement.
{"formula": "Ti4CrCo3", "space_group": "P4/mmm", "property": "orbital make-up of the electronic states", "method": {"name": "r²SCAN, with Löwdin's projections of the states", "program": "our DFT code", "known_error": "In our tests on 61 crystals, our DFT code and VASP agreed within 0.05 eV on a centre and 1 point on a share nine times in ten, but another choice of orbitals often changes a share by 10 to 60% of itself, and typically moves a centre by 0.1 eV, or by 0.3 for an early metal's d and 0.7 for a metal's p."}, "notes": ["Our DFT code projects the states on free atoms' orbitals, made orthogonal by Löwdin's method, and our own script averages over energy, so counts and shares are approximate.", "A shell's centre is the mean energy of the middle 80% of its filled states, over all its element's atoms, and its marks are the means around their 10% and 90% points. Its count includes its share of the bonds, so a formally empty shell has one too.", "Energies are from the Fermi level, and states are counted down to −12 eV, or −17 for Ti 3d and Cr 3d. A shell may have gaps between its marks, so its centre is a mean and needn't be a level. Weight in a distant band can pull a mark far out, and the centre too.", "Densities of states are of both spins, and are converged to about 5%, except beside narrow peaks and in dips. Those at the Fermi level are averaged over about 0.1 eV, so beside a steep edge they take in its tail.", "The rest of the states lies in shells that aren't named, such as most elements' outer s, or in no orbital, as between the atoms. Most metals' empty p shells aren't projected on, so their neighbours' counts and shares take in part of that weight.", "The remaining notes are on the crystal's structure and ground state.", "r²SCAN puts the magnetic metals Cr, Fe and Co too low in energy beside many of their compounds, so one that has been made can seem unstable, most of all where that element is among its competing phases.", "r²SCAN can give a metal moments that are too large, or that the real one lacks, and can choose the wrong order."], "values": {"filled_shells": {"Ti 3d": {"electrons_per_atom": 2.9, "centre_eV": -2.12, "lower_mark_eV": -4.0, "upper_mark_eV": -0.5}, "Cr 3d": {"electrons_per_atom": 5.2, "centre_eV": -1.74, "lower_mark_eV": -3.2, "upper_mark_eV": -0.6}, "Co 3d": {"electrons_per_atom": 7.8, "centre_eV": -2.55, "lower_mark_eV": -3.9, "upper_mark_eV": -1.4}}, "states_at_the_fermi_level_per_eV_per_atom": 0.55, "mean_states_per_eV_per_atom_in_ranges_from_the_fermi_level": {"−1.5 to 0 eV": 0.93, "−0.3 to 0 eV": 0.5, "0 to 0.3 eV": 0.67, "0 to 1.5 eV": 1.19}, "shares_at_the_fermi_level_percent": {"Ti 3d": 54, "Cr 3d": 13, "Co 3d": 12, "the rest": 20}, "states_at_the_fermi_level_per_eV_per_atom_of_its_element": {"Ti 3d": 0.6, "Cr 3d": 0.58, "Co 3d": 0.18}}, "structure": {"cell": {"a": 2.991, "c": 12.133}, "sites": [["Ti", "2g", 0, 0, 0.1293], ["Ti", "2g", 0, 0, 0.3765], ["Cr", "1c", 0.5, 0.5, 0], ["Co", "1d", 0.5, 0.5, 0.5], ["Co", "2h", 0.5, 0.5, 0.2559]], "relaxed_in": "r²SCAN", "starting_structure": "a calculated one from the Alexandria database"}, "ground_state": {"method": "r²SCAN", "program": "our DFT code", "energy_above_hull_meV_per_atom": 18, "magnetic_order": "ferrimagnetic"}, "notes_on_the_results": {"notes": ["Within 1.5 eV of the Fermi level the density of states, per eV and atom and averaged over about 0.1 eV, is highest (2.25) at +1.20 eV. Within 1.5 eV of the Fermi level it is lowest (0.49) at −0.15 eV."]}, "run_times": {"this_property": ["Our DFT code, r²SCAN single point with density of states (8 atoms, 432 k-points, 2,904-point k-mesh for the density of states, spin-polarised): 39 s on 16 vCPUs (AMD EPYC)."]}}